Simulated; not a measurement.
{"formula": "Ba3SrTi4O12", "space_group": "I4mm", "property": "surface energy and band edges", "of": {"face": "(1 0 1)", "terminations": ["half a plane of O, with BaSrTi2O2 at 1.48 Å beneath it as cut", "half a plane of O, with Ba2Ti2O2 at 1.35 Å beneath it as cut"]}, "method": {"name": "r²SCAN on a slab", "program": "dft"}, "notes": ["The cut leaves half of one plane on each side, and a face that ends in a whole plane can have very different values.", "The slab's two sides differ, so its energy and stress are their means, and any pair of numbers is in the order of the terminations.", "The slab is bare and stoichiometric. A learned potential (PET-OMat) chose its cut.", "The remaining notes are on the crystal's structure and ground state.", "The gap in r²SCAN is typically 20 to 30% too narrow, by our tests."], "caution": "Some of these results are doubtful; see the notes after them.", "values": {"mean_surface_energy_J_per_m2": null, "ionisation_energy_eV": null, "electron_affinity_eV": null}, "structure": {"cell": {"a": 7.912, "c": 8.123}, "sites": [["Ba", "2a", 0, 0, 0], ["Ba", "4b", 0, 0.5, 0.0006], ["Sr", "2a", 0, 0, 0.5089], ["Ti", "8c", 0.2492, 0.2492, 0.2591], ["O", "8c", 0.2466, 0.2466, 0.4848], ["O", "8d", 0.2476, 0, 0.7399], ["O", "8d", 0.2492, 0, 0.2408]], "relaxed_in": "r²SCAN", "starting_structure": "an ordered model of a disordered alloy, made by putting other elements into a structure from the Materials Project or the Crystallography Open Database and relaxing it with the learned potential PET-OMat", "slab": {"atoms": 60, "thickness_A": 17.0, "surface_cell": {"a": 6.91, "b": 6.91, "gamma": 69.8}}}, "ground_state": {"method": "r²SCAN", "program": "dft", "energy_above_hull_meV_per_atom": 6, "magnetic_order": "none"}, "notes_on_the_results": {"notes": ["As cut, the slab has an electric field inside, from a polar cut or from charge that passes between its sides, and it wasn't relaxed. Another termination of this face needn't have one. Such a field tilts a slab's levels, and makes its energy depend on its thickness. So its figures are unreliable, and none is given as a value.", "The cut breaks 20.1 Ba–O (2.78 to 2.91 Å), 8.9 Ti–O (1.98 to 2.23 Å) and 6.7 Sr–O (2.77 to 2.94 Å) bonds per nm², for the two new faces together."], "on_the_method": {"known_error": "None applies, since it gives no value."}}, "run_times": {"this_property": ["The learned potential PET-OMat, first guess at the structure, which DFT may not use (20 atoms): 9 s on 4 vCPUs (Intel Xeon).", "The learned potential PET-OMat, screening and relaxations of candidate slabs, 6 runs (at most 128 atoms): from 74 s (1 face) to 5.7 min (13 faces) on 16 vCPUs (Intel Xeon), summing to 15 min.", "r²SCAN single point, 19 runs: from 21 s (40 atoms, 9 k-points, cell with vacuum) to 8.9 min (120 atoms, 40 k-points, cell with vacuum) on 16 vCPUs (AMD EPYC), summing to 42 min.", "r²SCAN single point, 8 runs: from 14 s (20 atoms, 45 k-points) to 47 s (60 atoms, 4 k-points, cell with vacuum) on 4 vCPUs (AMD EPYC), summing to 3.2 min.", "r²SCAN relaxation in a fixed cell, 4 runs (cell with vacuum): from 39 s (40 atoms, 9 k-points, 7 steps) to 1.7 min (100 atoms, 6 k-points, 10 steps) on 16 vCPUs (AMD EPYC), summing to 3.9 min.", "r²SCAN single point with band energies, 2 runs (9 k-points, cell with vacuum): 60 s (60 atoms, bands at 20 k-points) and 1.9 min (100 atoms, bands at 16 k-points) on 16 vCPUs (AMD EPYC).", "r²SCAN single point with band energies, 2 runs (20 atoms, bands at 1 k-point): 9 s (32 k-points) and 9 s (3×3×3 k-mesh) on 4 vCPUs (AMD EPYC).", "HSE06 single point (20 atoms, 32 k-points): 22 s on 16 vCPUs (AMD EPYC).", "HSE06 single point, 2 runs (4 k-points, cell with vacuum): 7.5 min (40 atoms) and 14 min (60 atoms) on 16 vCPUs (AMD EPYC).", "Together these used 23 vCPU-hours.", "These runs were for 8 cuts of its faces together."]}}